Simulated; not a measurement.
{"material": "amorphous SiO₂/largely crystalline HfO₂ with an oxide layer of 50% Al and 50% Ti, at 3.6×10¹⁴ cations/cm²", "family": "thinner and thicker dipole layers between amorphous silica and largely crystalline hafnia", "design": {"dopant": "Al", "codopant": "Ti", "share": 50, "cations": 4}, "added_cations_1e14_per_cm2": {"Al": 1.81, "Ti": 1.81}, "method": "Learned potentials made this structure. NEP89 quenched the two films, and PET-MAD relaxed them, and then, with every mass set to 25 u, melted the middle of the stack at 5000 K, held it at 3200 K for 4.5 ps, cooled it to 1400 K in 9 ps and then to 100 K, and relaxed it. r²SCAN at 500 eV (PAW, Γ point, dipole correction) then relaxed it for up to 12 steps, towards 0.12 eV/Å. Atoms tagged 0 stayed where the potentials put them, and those tagged 2 moved as one body. The undoped stacks' and crystalline oxides' values were calculated beforehand in the DFT code, with the same PAW files. A threshold shift is the vacuum step of a blank, which is the same stack with a layer of HfO₂, less this stack's. The blank's layer has as many cations as this one. What HSE06 adds to the blank is taken from a blank with eight. No cell was tested for whether bonds still join the silica to the hafnia.", "check_against_measurements": "At this dose the method failed its check. With La, Al and Y, mean shifts from the blank were 0.165 V off, where predicting no shift gives 0.166, though the three came out in the measured order. From the stack with no layer, which wasn't the check's zero, they were 0.05 V off. The measured values were interpolated or scaled from other doses, and the other elements and quantities are unchecked at this one. Measured with Al alone, in other stacks: +40 mV for each 10¹⁴/cm² (Suarez-Segovia et al., IEEE Electron Device Letters), and +0.12 V for 0.56 nm of its oxide (Zheng et al., IEEE Transactions on Electron Devices, 2022). Measured with Ti alone, in other stacks: about +0.25 V for 1 nm of its oxide (Maeng et al., Applied Physics Letters 96, 082905, 2010).", "limits": "There is no silicon channel, gate metal or fixed charge, and the layer was put at the interface by hand. The potentials have no explicit long-range electrostatics. PET-MAD's energies favour large dipoles more than r²SCAN's do, so it probably exaggerates differences between layers. The slab's free faces can set its gap. The melt's height is fixed by an assumed volume for each oxide, which the added thickness mostly repeats.", "note": "This is one small glass. Its step scatters from glass to glass by 0.6 to 1.2 V, depending on the layer, so only the mean of many is a prediction. A state's shares are as the DFT code divides it among the atoms, and another division would give other shares.", "zero_of_the_shifts": "The blank only adds HfO₂ to HfO₂, which should shift nothing, yet its vacuum step lies 0.21 ± 0.05 V from that of the stack with no layer, for an unknown cause. So the zero of these shifts is unsure by about that much, and those from the blank were mostly more negative than the measured ones.", "threshold_shift_of_all_cells_V": {"mean": 0.027, "standard_error": 0.071, "cells": 127, "mean_from_the_stack_with_no_layer": 0.244}, "r2SCAN": {"vacuum_step_hafnia_less_silica_eV": -1.482, "slab_gap_eV": 3.332, "highest_filled_state_shares": {"O": 0.92, "Si": 0.01, "Hf": 0.06, "Al": 0.01, "Ti": 0.0}, "lowest_empty_state_shares": {"O": 0.23, "Si": 0.0, "Hf": 0.1, "Al": 0.0, "Ti": 0.67}, "threshold_shift_V": 0.822, "largest_force_left_eV_per_angstrom": 0.043, "dopants": {"Al": {"effective_coordination_number": 3.82, "oxygen_bond_angstrom": 1.747, "share_of_its_oxygens_on_Si": 0.38, "share_of_its_oxygens_on_Hf": 0.75}, "Ti": {"effective_coordination_number": 4.18, "oxygen_bond_angstrom": 1.856, "share_of_its_oxygens_on_Si": 0.22, "share_of_its_oxygens_on_Hf": 0.78}}, "Si_O_Si_bridges": 38, "oxygens_on_one_Si": 20, "O_O_bonds": 0}, "structure_from_the_learned_potentials": {"cell_angstrom": [10.5, 10.5, 27.0], "elements": "O O Si O O Si O O O O Si Si O Si O O Si Si Si O Si O O O Si Si O O O O Si Si O O O O Si O O O O O Si O Si Si O Si O O O O Si O O O O O O O O Si O Si Si Si O O Si O O O O O Hf O O O O O O Hf Hf Hf Hf O Hf Hf O O O O O O O Hf O Hf O O O O O O Hf O Hf Hf O O Hf O Hf O O O O O Hf Hf Hf O O Hf O O O Hf O O O Hf Hf O O Hf O O O O Hf Hf O O O O O O O Al Ti O Ti O Al", "tags": "10011100110111100111001010010100011010000001010000110001011001111111010121122121211112211111222221211221122211222122111111112222111221221211222211111111111", "positions_angstrom": [[6.778, 2.059, 10.428], [4.109, 6.675, 7.147], [1.584, 4.051, 7.67], [9.028, 9.038, 12.001], [8.469, 6.796, 14.21], [1.443, 4.616, 10.947], [2.352, 7.379, 5.394], [8.678, 5.124, 7.287], [2.361, 3.433, 11.638], [8.882, 3.255, 9.359], [1.629, 8.667, 6.114], [7.166, 5.763, 14.34], [2.462, 8.269, 10.251], [1.447, 9.025, 9.248], [9.073, 7.596, 16.886], [1.655, 8.47, 7.74], [7.398, 9.168, 8.203], [4.156, 0.281, 11.839], [9.174, 9.681, 10.554], [1.687, 3.611, 17.418], [3.836, 0.393, 5.972], [2.869, 3.189, 7.202], [3.63, 7.766, 12.669], [0.127, 3.354, 7.506], [3.217, 7.201, 11.209], [7.943, 5.652, 5.923], [7.91, 9.407, 5.103], [10.434, 8.991, 9.79], [6.96, 10.434, 7.283], [4.215, 10.417, 10.25], [5.672, 6.67, 7.567], [6.789, 10.482, 5.662], [5.194, 10.15, 5.422], [1.877, 0.081, 9.115], [2.675, 0.267, 12.54], [5.534, 3.272, 6.328], [2.879, 9.145, 16.64], [0.074, 8.82, 5.626], [6.182, 8.06, 8.262], [6.534, 6.389, 6.235], [7.602, 4.289, 5.051], [2.514, 9.981, 5.72], [3.943, 3.288, 5.973], [3.277, 2.195, 9.52], [9.007, 8.393, 5.829], [6.499, 0.169, 14.462], [3.984, 0.674, 7.577], [2.973, 6.073, 6.141], [8.116, 2.613, 6.954], [3.692, 1.853, 5.218], [0.089, 4.461, 11.795], [1.565, 4.414, 9.319], [9.042, 3.619, 7.802], [3.614, 4.779, 5.318], [7.008, 1.477, 5.018], [4.584, 6.669, 10.459], [8.846, 6.849, 5.276], [2.159, 5.998, 11.354], [6.78, 5.128, 11.152], [8.65, 8.45, 7.427], [5.913, 5.393, 8.535], [3.373, 0.662, 9.062], [9.31, 0.811, 10.448], [8.386, 2.139, 10.429], [3.647, 2.897, 10.884], [5.562, 5.417, 10.148], [5.781, 6.576, 14.19], [4.73, 4.054, 10.616], [7.038, 2.917, 5.788], [7.801, 9.432, 9.714], [1.665, 5.462, 6.892], [4.519, 1.923, 11.876], [0.53, 6.109, 21.976], [6.745, 1.532, 13.583], [10.483, 3.023, 16.573], [8.171, 7.85, 19.967], [5.45, 0.855, 20.162], [6.894, 5.046, 15.87], [8.215, 2.599, 21.922], [8.85, 2.884, 15.321], [0.525, 2.609, 21.981], [5.255, 0.85, 17.189], [7.505, 8.199, 17.936], [9.847, 3.42, 13.334], [9.976, 6.216, 15.628], [0.523, 9.612, 21.982], [6.923, 4.35, 21.549], [5.141, 6.337, 16.659], [6.8, 6.149, 18.176], [3.919, 9.982, 17.602], [4.1, 5.906, 18.293], [0.269, 1.702, 13.601], [8.171, 4.348, 19.964], [8.215, 9.595, 21.927], [5.45, 4.355, 20.159], [1.672, 7.86, 21.553], [0.2, 0.857, 20.165], [0.03, 9.211, 16.506], [2.92, 7.866, 19.966], [0.254, 4.46, 14.895], [5.184, 9.929, 12.69], [8.17, 0.847, 19.969], [5.45, 7.858, 20.161], [5.072, 10.266, 15.196], [6.861, 2.889, 15.162], [0.198, 7.86, 20.166], [4.335, 2.606, 20.448], [6.921, 7.85, 21.552], [5.021, 2.244, 15.776], [6.715, 10.16, 18.043], [1.67, 0.86, 21.556], [8.22, 6.094, 21.922], [9.586, 2.604, 20.45], [4.253, 2.595, 18.279], [5.774, 2.603, 21.976], [2.966, 9.611, 21.926], [0.834, 7.446, 15.572], [9.322, 2.7, 18.32], [7.774, 4.408, 17.939], [4.869, 8.409, 14.084], [6.426, 3.295, 12.032], [7.237, 0.783, 15.857], [2.078, 10.078, 15.472], [8.402, 0.928, 17.712], [2.921, 4.358, 19.963], [2.971, 6.11, 21.917], [2.968, 2.613, 21.925], [9.588, 6.104, 20.45], [9.237, 9.627, 18.247], [3.727, 7.923, 15.839], [2.609, 2.365, 14.59], [9.584, 9.607, 20.453], [6.919, 0.85, 21.553], [3.932, 4.648, 16.119], [5.777, 6.104, 21.973], [4.338, 6.107, 20.444], [1.658, 8.793, 17.604], [0.2, 4.355, 20.165], [9.549, 4.932, 17.228], [8.497, 2.793, 11.936], [1.675, 4.357, 21.551], [4.333, 9.607, 20.452], [5.773, 9.603, 21.98], [2.921, 0.864, 19.97], [6.22, 7.97, 16.471], [7.034, 9.184, 14.046], [10.222, 0.956, 16.694], [9.704, 9.419, 14.74], [5.29, 3.752, 13.765], [8.666, 8.66, 13.632], [3.294, 4.121, 17.926], [7.685, 4.4, 13.588], [1.824, 0.879, 14.05], [6.923, 2.658, 17.441], [3.998, 3.357, 14.887]]}, "structure_after_r2SCAN": {"cell_angstrom": [10.5, 10.5, 27.0], "elements": "O O Si O O Si O O O O Si Si O Si O O Si Si Si O Si O O O Si Si O O O O Si Si O O O O Si O O O O O Si O Si Si O Si O O O O Si O O O O O O O O Si O Si Si Si O O Si O O O O O Hf O O O O O O Hf Hf Hf Hf O Hf Hf O O O O O O O Hf O Hf O O O O O O Hf O Hf Hf O O Hf O Hf O O O O O Hf Hf Hf O O Hf O O O Hf O O O Hf Hf O O Hf O O O O Hf Hf O O O O O O O Al Ti O Ti O Al", "tags": "10011100110111100111001010010100011010000001010000110001011001111111010121122121211112211111222221211221122211222122111111112222111221221211222211111111111", "positions_angstrom": [[6.861, 2.09, 10.42], [4.109, 6.675, 7.147], [1.584, 4.051, 7.67], [9.159, 9.108, 11.915], [8.73, 7.03, 14.067], [1.548, 4.75, 10.897], [2.352, 7.379, 5.394], [8.678, 5.124, 7.287], [2.419, 3.538, 11.607], [8.913, 3.315, 9.358], [1.629, 8.667, 6.114], [7.431, 6.001, 14.172], [2.523, 8.355, 10.241], [1.498, 9.076, 9.225], [9.409, 7.885, 16.696], [1.655, 8.47, 7.74], [7.398, 9.168, 8.203], [4.279, 0.426, 11.805], [9.239, 9.729, 10.467], [1.98, 3.942, 17.277], [3.836, 0.393, 5.972], [2.869, 3.189, 7.202], [3.789, 7.945, 12.627], [0.127, 3.354, 7.506], [3.335, 7.33, 11.199], [7.943, 5.652, 5.923], [7.91, 9.407, 5.103], [10.473, 9.02, 9.701], [6.96, 10.434, 7.283], [4.283, 10.502, 10.237], [5.672, 6.67, 7.567], [6.789, 10.482, 5.662], [5.194, 10.15, 5.422], [1.914, 0.14, 9.119], [2.818, 0.434, 12.543], [5.534, 3.272, 6.328], [3.192, 9.385, 16.581], [0.074, 8.82, 5.626], [6.182, 8.06, 8.262], [6.534, 6.389, 6.235], [7.602, 4.289, 5.051], [2.514, 9.981, 5.72], [3.943, 3.288, 5.973], [3.348, 2.265, 9.521], [9.007, 8.393, 5.829], [6.73, 0.411, 14.385], [3.984, 0.674, 7.577], [2.973, 6.073, 6.141], [8.116, 2.613, 6.954], [3.692, 1.853, 5.218], [0.153, 4.673, 11.672], [1.64, 4.482, 9.289], [9.042, 3.619, 7.802], [3.614, 4.779, 5.318], [7.008, 1.477, 5.018], [4.687, 6.792, 10.435], [8.846, 6.849, 5.276], [2.318, 6.088, 11.352], [6.887, 5.241, 11.084], [8.65, 8.45, 7.427], [5.913, 5.393, 8.535], [3.407, 0.727, 9.066], [9.395, 0.853, 10.353], [8.467, 2.168, 10.404], [3.718, 3.01, 10.864], [5.628, 5.516, 10.14], [6.053, 6.818, 14.023], [4.797, 4.167, 10.614], [7.038, 2.917, 5.788], [7.831, 9.469, 9.697], [1.665, 5.462, 6.892], [4.621, 2.062, 11.85], [0.889, 6.463, 21.76], [6.916, 1.768, 13.494], [10.845, 3.309, 16.342], [8.53, 8.204, 19.751], [5.809, 1.209, 19.946], [7.171, 5.307, 15.707], [8.574, 2.953, 21.706], [9.076, 3.175, 15.246], [0.884, 2.963, 21.765], [5.54, 1.128, 17.118], [7.834, 8.497, 17.737], [9.98, 3.621, 13.213], [10.31, 6.498, 15.421], [0.882, 9.966, 21.766], [7.282, 4.704, 21.333], [5.484, 6.611, 16.497], [7.161, 6.453, 17.982], [4.239, 10.214, 17.555], [4.437, 6.234, 18.111], [0.456, 1.943, 13.535], [8.53, 4.702, 19.748], [8.574, 9.95, 21.712], [5.809, 4.709, 19.943], [2.032, 8.214, 21.337], [0.559, 1.211, 19.949], [0.363, 9.484, 16.34], [3.28, 8.22, 19.75], [0.508, 4.702, 14.678], [5.365, 10.118, 12.616], [8.53, 1.201, 19.753], [5.809, 8.212, 19.945], [5.32, 10.51, 15.128], [7.08, 3.152, 15.065], [0.557, 8.214, 19.95], [4.694, 2.96, 20.232], [7.28, 8.205, 21.336], [5.256, 2.486, 15.676], [7.046, 10.449, 17.891], [2.03, 1.214, 21.34], [8.579, 6.448, 21.706], [9.945, 2.958, 20.234], [4.561, 2.937, 18.1], [6.133, 2.957, 21.76], [3.325, 9.965, 21.71], [1.178, 7.713, 15.38], [9.669, 3.02, 18.098], [8.14, 4.699, 17.724], [5.096, 8.632, 13.987], [6.55, 3.408, 11.96], [7.506, 1.064, 15.725], [2.384, 10.322, 15.42], [8.736, 1.253, 17.508], [3.28, 4.712, 19.747], [3.33, 6.464, 21.701], [3.327, 2.967, 21.709], [9.947, 6.458, 20.234], [9.568, 9.948, 18.035], [4.021, 8.175, 15.761], [2.762, 2.614, 14.612], [9.943, 9.961, 20.238], [7.278, 1.204, 21.337], [4.229, 4.937, 15.966], [6.136, 6.458, 21.757], [4.697, 6.461, 20.228], [1.944, 9.012, 17.497], [0.559, 4.709, 19.949], [9.908, 5.247, 17.026], [8.638, 2.858, 11.879], [2.034, 4.712, 21.335], [4.692, 9.961, 20.236], [6.132, 9.957, 21.764], [3.28, 1.218, 19.754], [6.538, 8.253, 16.275], [7.28, 9.45, 13.954], [10.567, 1.248, 16.48], [10.001, 9.679, 14.58], [5.465, 3.965, 13.654], [8.894, 8.882, 13.569], [3.594, 4.458, 17.757], [7.897, 4.609, 13.449], [1.99, 1.116, 14.028], [7.222, 2.944, 17.314], [4.2, 3.584, 14.802]]}, "run_times": ["melt and quench of 2 cells with the learned potential PET-MAD, 64 runs (155 atoms): 1,878 to 4,129 s each on 4 vCPUs (AMD EPYC, Intel Xeon).", "r²SCAN relaxation, 128 runs (155 atoms): 105 to 705 s each on 16 vCPUs (AMD EPYC, Intel Xeon).", "HSE06 single point, 4 runs (155 atoms): 358 to 824 s each on 16 vCPUs (AMD EPYC, Intel Xeon)."]}